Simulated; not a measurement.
{"formula": "(VO)2(SeO3)2·5H2O", "space_group": "C2/c", "property": "magnetic ordering temperature, exchange couplings and magnons", "method": {"name": "r²SCAN+U+rVV10 (U = 1 eV on V) fit to collinear orders' energies, with a classical Monte Carlo", "program": "The DFT code and UppASD 6.0.2", "known_error": "On oxides and fluorides with a U it was mostly too low, and came within a quarter of the measured ordering temperature for 7 of 9 in our first test but only 1 of 11 in a second, where it gave 0.1 to 2 times the measured one, and it was far too high for a ferromagnetic iodide."}, "notes": ["These values belong to the calculated collinear order, which may well not be the real one, and another order would have others.", "The couplings are from the energies of collinear orders, with the relaxed crystal held. 13 runs were made, in cells of up to 108 atoms. The k-meshes have 12 to 24 points.", "The model leaves out anisotropy, which can hold a collinear order against a small gain.", "The Curie–Weiss temperature is much rougher than an ordering temperature, and can have the wrong sign where couplings compete.", "A coupling's neighbours are the number of such pairs that an atom of its first site has, on average.", "With the same couplings, quantum spins S would have mean-field and Curie–Weiss temperatures (S + 1)/S times as large as these classical ones.", "With a U the couplings and magnons may still be too strong. Classical spins order too low, which can hide that in the temperature.", "The remaining notes are on the crystal's structure and ground state.", "r²SCAN+U+rVV10 can choose the wrong magnetic order, or give one to a crystal that really has none.", "A U can give moments to a compound with one d electron that really has none, as it does the metal SrVO₃, and VO₂, whose ions really pair."], "caution": "Some of these results are doubtful; see the notes after them.", "structure": {"cell": {"a": 18.486, "b": 6.236, "c": 10.374, "beta": 115.77}, "sites": [["V", "8f", 0.1359, 0.1972, 0.1031], ["H", "8f", 0.0157, 0.3369, 0.8765], ["H", "8f", 0.0285, 0.1891, 0.5536], ["H", "8f", 0.0453, 0.3926, 0.2631], ["H", "8f", 0.1357, 0.0177, 0.8495], ["H", "8f", 0.1882, 0.2261, 0.8767], ["Se", "8f", 0.2004, 0.2912, 0.6093], ["O", "4e", 0, 0.4862, 0.25], ["O", "8f", 0.0232, 0.2138, 0.9423], ["O", "8f", 0.1177, 0.232, 0.2413], ["O", "8f", 0.1239, 0.1205, 0.5924], ["O", "8f", 0.1435, 0.4895, 0.0422], ["O", "8f", 0.1652, 0.1253, 0.9214], ["O", "8f", 0.2442, 0.342, 0.7907]], "relaxed_in": "r²SCAN+U+rVV10 (U = 1 eV on V)", "starting_structure": "a measured one from the Crystallography Open Database"}, "values": {"neel_temperature_K": null, "mean_field_temperature_K": null, "curie_weiss_temperature_K": -3.3, "model_keeps_the_order": false, "magnon_bandwidth_meV": null, "mean_spins_with_what_they_induce_μB": {"V": 1.0}, "chief_couplings": [{"pair": "V–V", "distance_Å": 5.06, "neighbours": 2, "spins": "opposed", "J_meV": -0.47}, {"pair": "V–V", "distance_Å": 5.15, "neighbours": 1, "spins": "parallel", "J_meV": 0.1}, {"pair": "V–V", "distance_Å": 5.74, "neighbours": 2, "spins": "opposed", "J_meV": 0.02}, {"pair": "V–V", "distance_Å": 5.9, "neighbours": 1, "spins": "parallel", "J_meV": 0.03}, {"pair": "V–V", "distance_Å": 6.24, "neighbours": 2, "spins": "parallel", "J_meV": -0.06}, {"pair": "V–V", "distance_Å": 6.42, "neighbours": 2, "spins": "opposed", "J_meV": 0.02}]}, "ground_state": {"method": "r²SCAN+U+rVV10", "program": "dft", "energy_above_hull_meV_per_atom": 0, "magnetic_order": "antiferromagnetic"}, "notes_on_the_results": {"notes": ["They are fitted to E = −Σ J e·e over pairs of unit vectors, so a positive J favours parallel spins. There are 7 couplings, out to 6.4 Å, which take in those of longer bonds. Of the couplings, 1 is too small to tell from none, and taken as none. The fit misses the energies by 0.01 meV per spin, where those energies span 1.1 meV per spin. One of the orders lies 0.06 meV per spin below the calculated order.", "All of one atom's couplings add up to: V +0.88 meV. In such a sum each counts as positive where it favours this order. In the model, parallel spins lie 0.87 meV per spin above this order, with the structure held.", "Cooled in UppASD, the model ends in another collinear order, 0.07 meV per spin below this order. That gain is 13.7% of the cooled state's energy. In that state the V–V pairs at 5.74 Å that are opposed in this order have a mean cosine of +1.00, and the V–V pairs at 6.42 Å that are opposed in this order have a mean cosine of +1.00.", "In a classical Monte Carlo (UppASD) the cooled state orders at 1.8 K, against 3.9 K in mean field. Since that state isn't the collinear order that was calculated, neither of its temperatures is given as a value."]}, "run_times": {"this_property": ["r²SCAN+U+rVV10 single point, 13 runs (spin-polarised): from 27 s (54 atoms, 24 k-points) to 78 s (108 atoms, 12 k-points) on 16 vCPUs (Intel Xeon), summing to 9.3 min.", "UppASD, classical Heisenberg Monte Carlo temperature scan with the model's ground state (4 spins and 20 couplings per cell, supercells of some thousands of spins): 28 s on 16 vCPUs (AMD EPYC).", "Together these used 2.6 vCPU-hours."]}}